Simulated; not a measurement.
{"film": "amorphous In–W oxide (In:W = 14:1)", "atoms_in_a_cell": {"In": 56, "W": 4, "O": 96}, "method": "Plane-wave PAW calculations in our DFT code, on periodic amorphous cells of 52 to 72 metal atoms, which a learned potential quenched and r²SCAN relaxed. The other methods are single points there, and the nuclei are at rest. DD-PBE0 has 1/ε∞ of exact exchange, and HISS is a double range-separated hybrid. DD-RSH-CAM has Thomas and Fermi's range here, counting any filled outer d shells, which isn't fitted to ε(q) as the published method's is. In the gaps that share is 0.24 and that range 1.27 Å⁻¹, while for ε∞ DD-PBE0's share is 1.11 over r²SCAN's ε∞ of the cell. The structures are from the one k-point (¼, ¼, ¼), and the levels and masses from a 2×2×2 mesh that includes Γ. Permittivities are by perturbation theory, with the field on a shifted 2×2×2 mesh in r²SCAN, and at that one k-point in DD-PBE0, which lowered a hybrid's ε∞ by 1% in a cell of InGaZnO₄. The middle of the smooth cutoff is at 540 eV, or 510 in the hybrids and 570 in TASK, and the ageing's trials were at 330.", "film's_making": "The film is modelled by 6 cubic and periodic cells of 156 atoms, with no surface and no hydrogen of their own. They're fully oxidised (In at +3, W at +6), so no cation dopes them, and they have no carriers. A learned potential cooled each from a melt, at 30 K/ps from 1,900 to 700 K, at no pressure. Its cations began mixed at random, and cells so small can't show whether they would separate. 1 more of this film's cells was dropped for beginning to crystallise. r²SCAN relaxed the cells to zero pressure, though a cube keeps a shear stress, mostly of 1 to 2 GPa, and aged them: it put a vacancy (neutral, and +2) or a proton at each O, or a hydride beside each metal atom, relaxed, undid that and relaxed again, and kept forms that were over 0.04 eV lower with no O–O or metal–metal bond. A wider search can still find lower ones. A sputtered or ALD film isn't made so, and its structure may differ.", "definitions": "The gap is from the highest filled level to the lowest empty one. The former is a localised tail state, so it isn't a Tauc gap. An edge's zero is the electrostatic potential within 0.5 Å of the O nuclei, less the free atom's, as a mean. It depends on the PAW datasets, so only changes between films in one method mean anything. Those aren't band offsets, since the zero moves with O's neighbours, as a core level does. The mass is the mean of three at the conduction band's minimum, with no carriers. The ions' part is harmonic and at fixed strain, and one soft mode can raise it greatly, so a film's is its cells' median. A metal atom is bonded to each O within 2.65 Å for In and 2.55 Å for W. The number of atoms that a state is spread over is the inverse of the sum of their shares' squares. Bragg strength is the mean of the three largest |⟨exp(ik·r)⟩|², and crystal-like atoms are counted by Steinhardt's q₆, each for the more ordered of the cations and the anions. A cell that passed 0.35 or 25% was dropped.", "known_errors": "The following tests are of the same methods in amorphous In–Ga–Zn oxides, and not in this film. In one cell of InGaZnO₄, Γ alone gave gaps within 0.05 eV (1.1%) of this mesh's in r²SCAN, TASK, HSE06, PBE0, DD-RSH-CAM and G₀W₀, and finer meshes raised r²SCAN's ε∞ by 0.4%. G₀W₀'s gap there, at Γ, was 21% wider from HSE06 than from r²SCAN. Before any ageing, eight cells of InGaZnO₄ that were three times as large had mean gaps at Γ 11 ± 4% narrower in r²SCAN and 7 ± 2% in HSE06 than eight of 168 atoms (with standard errors). So the gap isn't converged in size, probably since a larger cell holds a deeper tail state. In r²SCAN those cells were 1.3 ± 0.8% denser, and their mean bonds 0.1 to 0.2% longer. For ten cells drawn at random across the films, r²SCAN in VASP (at 600 eV, with its own PAW datasets) gave gaps at Γ 1.2 to 2.7% narrower than our DFT code's, and pressures of 0.8 to 1.1 GPa, which our DFT code's stiffnesses turn into 0.8 to 1.2% more volume. With harder datasets, at 750 eV and Γ alone, one of them had −0.6 GPa.", "lab_check": "Measured amorphous oxides with Sn, Si or Mg were compared with the nearest of our films, or with a mean of two. Films with W, Al, Hf or any other added cation weren't checked, nor were any masses, edges or permittivities. Four densities, of In–Si and In–Sn oxides, were 7.2% off in r²SCAN (root mean square), and their changes by 60% of the measured ones, which misses our bars of 5 and 50%. In–Si's three were 5 to 9% too high and In–Sn's 4% too low, but they were measured in different ways. With no bar set, ours were 16 and 21% denser than an ALD Sn–Zn oxide and SnO₂ from solution. The peaks of nine In–O, Sn–O and Zn–O bond lengths were 0.8% off (root mean square), within our bar of 2%. Against six measured gaps of oxides with Sn or Mg, HSE06's were 17 to 45% too narrow (31% on average), which misses our bar of 15%, r²SCAN's 63% and TASK's 36%, while DD-RSH-CAM's were on average 18% too wide. HISS's and DD-PBE0's were 12 and 15% off, either way (root mean squares). No method gave the changes from film to film better than guessing none, though the papers' ways of reading a gap differ by about as much as their films do. A measured gap is an extrapolated onset, which leaves out the tail states that set these.", "cell": 3, "structure_in_r²SCAN": {"cube's_side_Å": 12.7954, "positions_Å": ["In 4.738 0.193 9.727", "In 1.355 6.625 1.025", "In 9.170 2.398 12.525", "In 2.082 8.264 4.205", "In 1.724 8.183 10.598", "In 8.152 7.303 8.842", "In 11.138 8.521 1.107", "In 6.331 2.970 11.040", "In 5.857 4.899 8.310", "In 1.502 9.918 0.763", "In 2.477 2.994 5.844", "In 2.596 2.512 9.572", "In 10.325 6.662 3.515", "In 12.648 5.540 5.183", "In 1.963 12.024 4.082", "In 10.514 12.040 12.523", "In 11.358 1.269 9.614", "In 2.591 5.692 7.675", "In 4.369 2.237 3.307", "In 3.572 1.116 12.545", "In 7.992 8.650 4.871", "In 9.248 5.683 12.167", "In 6.595 2.849 5.458", "In 3.214 5.321 10.868", "In 7.235 11.878 11.511", "In 0.380 0.274 1.300", "In 4.264 0.319 6.456", "In 10.085 10.851 9.150", "In 8.006 10.715 1.723", "In 1.058 0.602 7.639", "In 4.323 11.563 2.066", "In 12.564 4.263 11.407", "In 5.108 4.681 1.242", "In 5.839 6.951 11.770", "In 7.426 12.404 4.689", "In 12.439 3.721 7.670", "In 4.867 8.138 8.891", "In 3.014 5.197 3.666", "In 4.165 10.370 11.508", "In 5.151 6.338 5.458", "In 0.947 11.866 10.693", "In 8.745 9.137 11.766", "In 11.387 3.894 1.720", "In 9.415 4.075 9.155", "In 6.758 10.784 7.897", "In 0.021 1.994 4.249", "In 7.607 7.043 1.883", "In 5.223 10.121 5.179", "In 7.981 3.602 2.793", "In 8.850 5.362 6.011", "In 1.865 3.304 1.395", "In 9.975 2.002 6.434", "In 6.708 0.807 1.419", "In 10.763 12.606 3.376", "In 7.571 1.064 8.478", "In 4.335 8.354 2.102", "W 2.673 10.123 7.318", "W 11.263 7.481 10.158", "W 10.760 8.205 6.668", "W 11.865 9.760 4.173", "O 4.306 2.064 10.794", "O 1.964 10.027 11.464", "O 3.922 7.122 3.917", "O 5.833 12.748 7.893", "O 2.623 6.798 9.402", "O 8.306 12.622 0.447", "O 8.451 11.876 8.392", "O 1.634 2.939 7.789", "O 5.113 12.681 0.343", "O 11.741 11.955 9.710", "O 7.547 8.921 2.758", "O 2.982 9.428 8.986", "O 3.022 11.346 5.867", "O 0.219 8.313 0.307", "O 1.731 0.956 5.640", "O 10.578 7.753 11.877", "O 11.618 10.465 2.536", "O 8.886 7.758 6.757", "O 9.225 11.143 11.051", "O 6.632 1.949 3.304", "O 6.033 8.182 5.314", "O 12.436 6.193 10.563", "O 0.349 4.782 0.662", "O 8.450 3.667 4.812", "O 3.977 9.946 0.730", "O 1.333 11.226 7.889", "O 9.731 6.075 10.072", "O 5.048 4.352 3.370", "O 9.438 1.953 8.613", "O 5.503 6.974 1.142", "O 7.297 5.008 1.467", "O 7.343 10.510 5.782", "O 10.756 6.376 5.656", "O 3.134 12.314 11.071", "O 11.373 11.211 5.047", "O 0.549 5.602 7.220", "O 12.477 8.800 10.032", "O 9.741 6.773 1.449", "O 4.554 2.221 5.558", "O 0.885 1.016 9.769", "O 10.442 1.157 11.502", "O 9.554 2.840 1.755", "O 2.392 6.823 12.048", "O 6.810 0.863 10.495", "O 6.391 11.828 2.586", "O 4.091 2.689 1.188", "O 3.248 4.963 5.796", "O 5.642 11.141 10.232", "O 4.592 8.373 10.960", "O 7.044 2.467 0.217", "O 10.795 1.488 4.635", "O 3.803 4.356 8.996", "O 12.338 8.444 5.728", "O 8.315 6.548 4.128", "O 2.244 8.677 6.369", "O 6.291 4.773 6.200", "O 6.591 3.034 8.900", "O 1.763 3.818 11.018", "O 11.912 1.504 7.506", "O 7.872 1.252 6.173", "O 4.633 10.080 7.274", "O 4.590 6.640 7.473", "O 6.297 6.465 9.729", "O 10.706 4.195 12.491", "O 10.351 3.997 7.065", "O 3.244 0.758 8.243", "O 0.177 0.079 3.458", "O 7.836 7.232 12.316", "O 10.118 8.911 4.806", "O 8.375 3.884 11.095", "O 12.712 11.639 12.517", "O 8.128 5.365 7.990", "O 11.822 8.027 3.055", "O 5.109 4.881 11.877", "O 9.789 10.010 0.644", "O 0.044 2.493 2.204", "O 0.947 10.028 4.214", "O 11.183 7.280 8.215", "O 2.220 8.265 2.060", "O 3.545 0.343 3.212", "O 2.395 3.123 3.624", "O 1.251 6.360 3.935", "O 11.393 4.903 3.486", "O 8.899 11.798 3.416", "O 6.812 8.894 8.659", "O 2.919 5.190 1.548", "O 7.056 10.066 12.625", "O 1.637 1.560 0.231", "O 5.436 12.223 5.070", "O 11.600 3.484 9.675", "O 10.662 9.808 7.419", "O 0.320 3.527 5.535", "O 3.995 9.916 3.525", "O 1.963 11.596 1.831", "O 11.075 0.319 1.406", "O 9.548 8.719 9.769"], "greatest_shear_stress_from_being_held_cubic_GPa": 0.8}, "network_in_r²SCAN": {"percent_of_atoms_by_their_number_of_bonds": {"In": {"4": 2, "5": 39, "6": 57, "7": 2}, "W": {"5": 25, "6": 75}, "O": {"2": 8, "3": 33, "4": 58}}, "bonds'_quartiles_Å": {"In–O": [2.108, 2.17, 2.237], "W–O": [1.813, 1.897, 2.052]}, "percent_of_linked_polyhedra_that_share": {"a corner": 63, "an edge": 36, "a face": 1}, "radius_of_a_cell's_widest_void_to_the_nuclei_Å": 2.5, "Bragg_strength": 0.22, "percent_of_crystal-like_atoms": 5, "mean_Bader_charges_e": {"In": 1.94, "W": 3.08, "O": -1.26}}, "edge_states_in_HSE06": {"highest_filled": {"atoms_that_it_is_spread_over": 6, "percent_on": {"In": 5, "W": 0, "O": 95}}, "lowest_empty": {"atoms_that_it_is_spread_over": 134, "percent_on": {"In": 46, "W": 1, "O": 54}}}, "warnings_on_these_values": ["permittivities: soft_polar_mode", "DD-PBE0's ε∞: coarse_field_mesh"], "values": {"gap, in eV": {"r²SCAN": 1.26, "TASK": 2.17, "HSE06": 2.24, "HISS": 3.18, "DD-PBE0": 2.84, "DD-RSH-CAM": 3.58}, "valence edge against a reference at the O atoms, in eV": {"r²SCAN": -10.33, "TASK": -10.87, "HSE06": -11.07, "HISS": -12.13, "DD-PBE0": -11.41, "DD-RSH-CAM": -12.16}, "conduction edge against a reference at the O atoms, in eV": {"r²SCAN": -9.07, "TASK": -8.7, "HSE06": -8.83, "HISS": -8.94, "DD-PBE0": -8.57, "DD-RSH-CAM": -8.58}, "electron's effective mass, in m₀": {"r²SCAN": 0.237, "TASK": 0.29, "HSE06": 0.255}, "optical permittivity ε∞": {"r²SCAN": 4.51, "DD-PBE0": 4.08}, "ions' part of the static permittivity": {"r²SCAN": 15.8}, "density, in g/cm³": {"r²SCAN": 6.9}, "mean In–O bond, in Å": {"r²SCAN": 2.189}, "mean W–O bond, in Å": {"r²SCAN": 1.923}, "mean number of bonds of In": {"r²SCAN": 5.59}, "mean number of bonds of W": {"r²SCAN": 5.75}, "mean number of bonds of O": {"r²SCAN": 3.5}}, "ageing_in_r²SCAN": {"trials": 348, "distinct_lower_forms_found,_summed_over_their_rounds": 0, "lower_forms_taken": 0, "each_cell's_fall_in_energy_eV": [0.0], "like_trials_afterwards_at_random_sites": 24, "falls_of_over_0.04_eV_in_those": []}, "note_on_the_runs": "A run of the ageing, or of its test, holds up to about 50 relaxations, of which only the longest gives the steps and atoms below. A figure in a warning there is one run's.", "run_times": ["anneals by molecular dynamics, and relaxations with a learned potential, and not DFT, 3 runs (156 atoms): 48 to 339 s each on one shared H100.", "r²SCAN relaxation of the atoms and the volume, in our DFT code (156 atoms): 99 s on 16 vCPUs (AMD EPYC).", "rough r²SCAN relaxations that age the cell, in our DFT code, 116 runs (155 to 157 atoms): 239 to 1,232 s each on 8 vCPUs (AMD EPYC, Intel Xeon).", "permittivities by perturbation theory, in r²SCAN and then DD-PBE0, in our DFT code (156 atoms): 84 s on one H100.", "single points in r²SCAN, TASK, HSE06, HISS, DD-PBE0, DD-RSH-CAM, with the search for lower states, in our DFT code (156 atoms): 202 s on one H100.", "effective masses by perturbation theory, in r²SCAN, TASK and HSE06, in our DFT code (156 atoms): 24 s on one H100.", "r²SCAN relaxations that test the cell's ageing, in our DFT code (157 atoms): 2,787 s on 16 vCPUs (Intel Xeon)."]}